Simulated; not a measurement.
{"material": "amorphous Ge₂₉Sb₁₉Si₁₃Se₃₉", "family": "selector and phase-change alloys", "design": {"base": "Se", "second": "Si", "second_percent": 13, "third": "Ge", "third_percent": 29, "fourth": "Sb", "fourth_percent": 19}, "nominal_atomic_percent": {"Ge": 29.0, "Sb": 19.0, "Se": 39.0, "Si": 13.0}, "method": "One cell of this glass, which learned potentials quenched from the melt and DFT then relaxed. One cell's values scatter about the glass's. The melts were cooled under a load, which was chosen to bring six trial glasses near their measured densities. So fast a quench leaves more disorder than a real glass has, and the composition may really crystallise or unmix. The cells were relaxed in r²SCAN+rVV10 at one k-point, without spin, first by VASP and then more tightly by our DFT code, which moved this cell's atoms by up to 0.05 Å. The density, the neighbours, the spectrum and HSE06's levels are our DFT code's, of the cells as it left them. The moduli, the formation energy and any dielectric constant are VASP's, of the cells as VASP had left them. A cell counts as relaxed if no force is over 0.15 eV/Å. A learned potential proposes how the ions follow a strain or a field, and directions in which it slides are pinned. That can leave one cell's modulus a fifth too high. The moduli are Voigt's averages, an upper bound. Neighbours are counted within 0.4 Å of the sum of their covalent radii but not across four-membered rings, and their means are over the atoms. The mean bond length averages each kind of bond's median. The formation energy is from the elements' crystals and molecules, whose runs had their own cutoff and k-meshes, with no correction. The electrons' responses are plain r²SCAN's. The spectrum is our DFT code's, of independent electrons on a 2×2×2 mesh, with the empty bands raised by HSE06's shift. Tauc's line is fitted where α is 100,000 to 400,000 per cm. The index is at 1550 nm, from that spectrum alone. The index leaves out the defects' absorption, below the Tauc gap or under 0.25 eV in r²SCAN. From that cut up to the foot of the range of Tauc's fit, or to 0.2 eV above the cut if that is higher, ε₂ is capped by a curve of Tauc's form, (1 − cut/E)², which is scaled to meet the spectrum there, so that ε₂ falls to zero with no step. That shape is a choice. The cut, and the share of ε₂ that the cap keeps, are the whole glass's. A nearly gapless cell's index can be a fifth from the others'. In plain r²SCAN this cell's gap is 0.47 eV at Γ, but 0.26 eV on the spectrum's mesh, so a gap at Γ overstates its band gap.", "check_against_measurements": {"summary": "Against measurements on chalcogenide films and glasses, this method's mean error, and its root-mean-square error in a change, were: density 3% low and 4% (32 cases, and 1 with no value); Young's modulus 14% low and 20% (32 cases); index 7% high and 11% (18 cases); dielectric constant κ 4% high and 24% (8 cases, and 2 with no value); Tauc gap 22% low and 29% (27 cases). Over amorphous materials of all sorts, they were 1% high and 2% for 50 bond lengths, and 1% high and 13% for 53 coordination numbers. Between like materials the Tauc gap did no better than predicting no change. There were too few cases to judge dielectric constant κ. No formation energy or thermal conductivity was compared. The check didn't have the cap on the spectrum, or our DFT code's relaxation, spectra and levels, so the errors with those are untested.", "properties": {"density": {"bar": "met", "least_change_taken_as_resolved": "10%"}, "Young's modulus": {"bar": "missed, with an error in a change of 20%, against a bar of 13% and 44% for predicting no change", "least_change_taken_as_resolved": "22%"}, "refractive index": {"bar": "missed, with an error in a change of 11%, against a bar of 3.5% and 22% for predicting no change", "least_change_taken_as_resolved": "13%"}, "mean bond length": {"bar": "missed, with an error in a change of 2.7% among films, against a bar of 2% and 22% for predicting no change", "least_change_taken_as_resolved": "4%"}, "mean coordination number": {"bar": "missed, with an error in a change of 13% (15% among films), against a bar of 10% and 69% for predicting no change", "least_change_taken_as_resolved": "17%"}}, "failed": {"Tauc gap, between like materials": "an error in a change of 29%, against a bar of 9% and 24% for predicting no change"}}, "atoms_in_the_cell": {"Ge": 30, "Sb": 20, "Se": 40, "Si": 13}, "density_g_per_cm3": 4.625, "youngs_modulus_gpa": null, "mean_coordination": 3.049, "mean_bond_length_angstrom": 2.497, "formation_energy_ev_per_atom": -0.111, "refractive_index": 3.479, "tauc_gap_ev": 0.897, "bulk_modulus_gpa": null, "shear_modulus_gpa": null, "hse06_gap_between_levels_at_gamma_ev": 0.663, "failures": ["It gave no response to a field. As VASP had left it, its gap in r²SCAN is under 0.25 eV on the spectrum's finer mesh, which is too narrow for a finite field, and its response is left out."], "structure_from_the_learned_potential": {"cubic_cell_side_angstrom": 14.321, "positions_angstrom": {"Ge": [[9.987, 11.881, 0.017], [0.586, 2.041, 1.215], [6.637, 2.385, 6.764], [7.89, 3.027, 10.947], [12.327, 11.861, 1.049], [6.802, 5.083, 0.0], [11.773, 13.275, 4.54], [4.815, 12.701, 5.909], [6.027, 7.456, 0.001], [12.445, 10.106, 2.773], [1.792, 0.999, 13.619], [1.204, 5.703, 13.434], [7.873, 0.124, 6.501], [2.282, 7.882, 13.869], [2.717, 8.722, 1.826], [1.543, 13.623, 4.155], [11.734, 5.896, 7.356], [1.651, 10.959, 1.941], [3.832, 2.254, 2.883], [7.119, 10.848, 7.944], [8.358, 8.281, 0.112], [8.775, 10.291, 1.469], [1.508, 2.334, 11.505], [0.157, 11.38, 14.319], [0.377, 9.26, 13.12], [1.107, 13.055, 12.891], [8.495, 13.925, 13.953], [5.186, 8.707, 1.974], [4.918, 1.671, 5.081], [13.387, 13.473, 2.637]], "Sb": [[8.946, 5.122, 12.732], [3.62, 4.792, 2.049], [6.073, 13.439, 12.844], [12.335, 8.142, 13.871], [7.822, 4.74, 2.402], [3.008, 4.683, 11.718], [4.252, 0.888, 0.393], [13.227, 2.473, 10.567], [0.78, 4.678, 1.522], [6.319, 11.163, 2.08], [13.145, 6.005, 12.233], [1.3, 7.756, 3.91], [9.672, 2.578, 1.923], [12.651, 3.43, 13.317], [9.851, 6.269, 1.023], [13.105, 7.568, 2.398], [13.752, 4.996, 8.95], [4.581, 3.676, 13.874], [0.339, 10.54, 4.26], [4.388, 7.693, 12.279]], "Se": [[2.647, 0.604, 10.233], [13.722, 13.419, 11.257], [9.554, 1.158, 12.383], [3.137, 12.807, 2.407], [5.781, 11.101, 13.815], [12.782, 7.913, 6.488], [9.663, 6.641, 8.367], [4.144, 9.842, 9.501], [2.245, 6.887, 8.434], [1.535, 1.765, 3.473], [7.726, 4.397, 6.009], [5.942, 7.375, 3.775], [9.334, 2.815, 8.914], [6.199, 13.264, 7.977], [11.544, 10.689, 10.715], [6.934, 10.571, 5.337], [9.595, 8.222, 4.539], [10.845, 14.112, 9.242], [11.35, 1.03, 5.687], [0.441, 4.187, 6.696], [9.624, 12.277, 4.126], [11.319, 5.01, 5.126], [3.19, 0.425, 6.15], [7.794, 0.84, 1.521], [5.837, 1.739, 10.466], [1.419, 11.94, 8.4], [3.706, 5.192, 5.212], [6.343, 14.109, 4.426], [12.703, 12.134, 6.46], [0.443, 9.208, 10.687], [8.296, 12.019, 10.851], [14.196, 0.859, 7.92], [3.381, 9.421, 5.803], [3.249, 3.348, 8.476], [6.594, 5.112, 9.528], [12.713, 1.282, 1.68], [5.937, 7.596, 7.389], [9.197, 8.578, 12.212], [9.564, 10.98, 7.498], [2.949, 11.746, 12.017]], "Si": [[5.587, 8.799, 5.485], [10.159, 10.15, 3.415], [2.107, 10.679, 10.198], [8.441, 4.743, 8.13], [3.827, 8.348, 7.79], [9.782, 10.791, 12.162], [12.207, 14.129, 7.402], [11.651, 7.204, 4.629], [10.122, 11.933, 9.416], [10.105, 3.014, 13.68], [5.499, 3.195, 8.736], [0.811, 13.828, 9.512], [2.549, 5.013, 7.035]]}}, "structure_relaxed_by_dft": {"cubic_cell_side_angstrom": 14.296, "positions_angstrom": {"Ge": [[9.995, 11.801, 14.285], [0.663, 2.0, 1.192], [6.641, 2.393, 6.793], [7.85, 3.023, 10.994], [12.321, 11.874, 1.034], [6.874, 5.02, 0.009], [11.712, 13.313, 4.506], [4.759, 12.657, 5.923], [6.073, 7.373, 0.02], [12.435, 10.091, 2.739], [1.857, 1.053, 13.529], [1.218, 5.714, 13.32], [7.82, 0.058, 6.63], [2.324, 7.859, 13.867], [2.736, 8.705, 1.847], [1.545, 13.681, 4.269], [11.751, 5.863, 7.316], [1.682, 10.971, 1.968], [3.855, 2.37, 2.883], [7.026, 10.784, 7.924], [8.374, 8.243, 0.168], [8.761, 10.269, 1.461], [1.505, 2.439, 11.41], [0.18, 11.392, 0.009], [0.433, 9.263, 13.141], [1.128, 13.08, 12.879], [8.553, 13.863, 13.995], [5.203, 8.615, 1.963], [4.957, 1.664, 5.074], [13.388, 13.458, 2.65]], "Sb": [[9.038, 5.052, 12.749], [3.568, 4.864, 1.953], [6.1, 13.455, 12.936], [12.355, 8.11, 13.879], [7.872, 4.663, 2.422], [3.084, 4.802, 11.6], [4.289, 0.99, 0.379], [13.132, 2.43, 10.548], [0.756, 4.625, 1.402], [6.286, 11.111, 2.031], [13.08, 5.99, 12.162], [1.287, 7.769, 3.942], [9.741, 2.55, 1.998], [12.682, 3.417, 13.3], [9.886, 6.199, 1.053], [13.073, 7.565, 2.385], [13.706, 4.915, 8.908], [4.592, 3.742, 13.765], [0.315, 10.524, 4.248], [4.466, 7.77, 12.299]], "Se": [[2.595, 0.613, 10.155], [13.639, 13.445, 11.32], [9.648, 1.069, 12.405], [3.141, 12.812, 2.524], [5.664, 11.076, 13.763], [12.794, 7.88, 6.431], [9.713, 6.665, 8.347], [4.057, 9.911, 9.367], [2.145, 6.906, 8.302], [1.566, 1.809, 3.467], [7.767, 4.403, 6.074], [6.007, 7.287, 3.756], [9.385, 2.844, 9.004], [6.072, 13.195, 8.047], [11.468, 10.623, 10.641], [6.897, 10.525, 5.301], [9.563, 8.229, 4.53], [10.804, 14.062, 9.273], [11.26, 1.077, 5.692], [0.436, 4.163, 6.624], [9.58, 12.289, 4.038], [11.264, 4.983, 5.089], [3.183, 0.463, 6.131], [7.881, 0.794, 1.592], [5.799, 1.698, 10.447], [1.248, 11.924, 8.386], [3.729, 5.104, 5.137], [6.388, 14.054, 4.483], [12.611, 12.135, 6.429], [0.409, 9.152, 10.723], [8.22, 11.985, 10.855], [14.082, 0.89, 7.917], [3.376, 9.371, 5.681], [3.252, 3.355, 8.427], [6.628, 5.105, 9.619], [12.75, 1.241, 1.592], [5.86, 7.538, 7.377], [9.115, 8.531, 12.201], [9.447, 11.013, 7.459], [2.917, 11.752, 11.934]], "Si": [[5.589, 8.714, 5.441], [10.156, 10.152, 3.402], [2.021, 10.671, 10.153], [8.482, 4.755, 8.197], [3.765, 8.348, 7.726], [9.728, 10.727, 12.116], [12.105, 14.111, 7.392], [11.6, 7.178, 4.595], [10.025, 11.905, 9.399], [10.154, 2.944, 13.704], [5.502, 3.205, 8.757], [0.721, 13.831, 9.524], [2.543, 4.991, 6.957]]}}, "structure_as_vasp_had_left_it": {"cubic_cell_side_angstrom": 14.302, "positions_angstrom": {"Ge": [[9.995, 11.809, 14.292], [0.657, 1.994, 1.201], [6.652, 2.396, 6.791], [7.87, 3.017, 10.993], [12.322, 11.871, 1.034], [6.866, 5.018, 0.002], [11.72, 13.308, 4.51], [4.765, 12.658, 5.932], [6.069, 7.374, 0.016], [12.434, 10.084, 2.739], [1.859, 1.051, 13.544], [1.212, 5.717, 13.325], [7.843, 0.062, 6.606], [2.321, 7.865, 13.865], [2.732, 8.702, 1.846], [1.539, 13.674, 4.284], [11.763, 5.874, 7.336], [1.681, 10.972, 1.969], [3.845, 2.369, 2.892], [7.037, 10.787, 7.925], [8.371, 8.248, 0.168], [8.757, 10.275, 1.465], [1.501, 2.439, 11.424], [0.177, 11.394, 0.007], [0.426, 9.267, 13.135], [1.126, 13.087, 12.884], [8.552, 13.869, 14.0], [5.2, 8.618, 1.961], [4.953, 1.669, 5.083], [13.394, 13.455, 2.651]], "Sb": [[9.034, 5.059, 12.741], [3.557, 4.87, 1.963], [6.096, 13.461, 12.939], [12.343, 8.126, 13.871], [7.867, 4.668, 2.422], [3.077, 4.8, 11.601], [4.291, 0.976, 0.395], [13.134, 2.431, 10.547], [0.736, 4.625, 1.407], [6.277, 11.125, 2.033], [13.075, 5.998, 12.156], [1.28, 7.759, 3.947], [9.751, 2.558, 2.002], [12.686, 3.421, 13.308], [9.891, 6.201, 1.05], [13.069, 7.552, 2.382], [13.724, 4.929, 8.929], [4.582, 3.735, 13.773], [0.311, 10.521, 4.254], [4.466, 7.781, 12.289]], "Se": [[2.604, 0.616, 10.164], [13.645, 13.451, 11.316], [9.65, 1.071, 12.406], [3.142, 12.811, 2.533], [5.66, 11.077, 13.764], [12.797, 7.896, 6.445], [9.718, 6.668, 8.362], [4.072, 9.925, 9.368], [2.16, 6.914, 8.317], [1.552, 1.804, 3.481], [7.769, 4.417, 6.067], [6.012, 7.289, 3.757], [9.391, 2.841, 8.983], [6.101, 13.21, 8.046], [11.48, 10.628, 10.658], [6.897, 10.535, 5.292], [9.564, 8.223, 4.535], [10.803, 14.061, 9.267], [11.282, 1.078, 5.691], [0.439, 4.177, 6.632], [9.582, 12.284, 4.059], [11.28, 4.985, 5.108], [3.182, 0.461, 6.144], [7.891, 0.792, 1.6], [5.805, 1.703, 10.457], [1.273, 11.942, 8.384], [3.728, 5.128, 5.142], [6.378, 14.062, 4.473], [12.633, 12.139, 6.439], [0.415, 9.167, 10.712], [8.23, 11.995, 10.853], [14.091, 0.899, 7.926], [3.377, 9.371, 5.684], [3.258, 3.356, 8.427], [6.633, 5.109, 9.616], [12.745, 1.229, 1.585], [5.874, 7.552, 7.377], [9.106, 8.54, 12.202], [9.469, 10.976, 7.471], [2.922, 11.759, 11.94]], "Si": [[5.592, 8.721, 5.438], [10.154, 10.15, 3.41], [2.034, 10.683, 10.153], [8.485, 4.759, 8.191], [3.777, 8.358, 7.731], [9.73, 10.733, 12.121], [12.118, 14.117, 7.394], [11.607, 7.182, 4.609], [10.038, 11.898, 9.4], [10.151, 2.948, 13.705], [5.51, 3.206, 8.761], [0.731, 13.842, 9.528], [2.547, 5.002, 6.966]]}}, "electronic_dielectric_constant": null, "notes_on_the_results": {"why_null": "Values of youngs_modulus_gpa, bulk_modulus_gpa and shear_modulus_gpa that aren't known to be sound are left out."}, "run_times": ["melt and quench on a learned NEP in LAMMPS, and an anneal on PET-MAD-S 1.6, 6 runs (97 to 103 atoms): 2,066 to 2,221 s each on 4 vCPUs (AMD EPYC).", "r²SCAN+rVV10 relaxation in our DFT code, 6 runs (97 to 103 atoms): 60 to 116 s each on 8 vCPUs (AMD EPYC).", "r²SCAN optical spectrum and HSE06 levels in our DFT code, 6 runs (97 to 103 atoms): 91 to 240 s each on 16 vCPUs (AMD EPYC)."]}